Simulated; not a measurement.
{"formula": "Sc2Zn2Ga", "space_group": "P4/mbm", "property": "optical response and colour of a metal", "method": {"name": "r²SCAN", "program": "dft", "known_error": "In our tests on 21 metals, its reflectance near 633 nm missed the measured one by 4 percentage points in the median, but by 19 to 28 in copper, TiN and AuAl₂, and in an earlier test by 38 in VN."}, "notes": ["The spectrum is that of independent particles, without local fields or spin–orbit coupling. The free electrons' damping isn't calculated, but taken as 0.1 eV. The transitions between bands are smeared by 0.1 eV, and their lifetimes, which would smooth peaks and dips, are left out.", "A reflectance is a flat surface's at normal incidence, and the colour is that of its mirror reflection in daylight. They and ε are means over polarisations. The film is free-standing and has that mean ε, and the sunlight is AM1.5G. The sphere is far smaller than the wavelength, and a value for a range is a mean over photon energy. The dip is the lowest clear local minimum from 390 to 750 nm, and its place is only rough.", "The lowest plasmon is taken as the first energy at which ε₁ rises through zero with an ε₂ under 2, or under 5 if that zero is sharp. The strongest peak of energy loss can lie far higher. Over 8 eV ε₁ often grazes zero, so the plasmon can be many eV wide, and another zero could have counted. Its energy hasn't been tested against measurement."], "values": {"unscreened_plasma_energy_of_free_electrons_eV": 4.05, "least_unscreened_plasma_energy_over_polarisations_eV": 3.95, "polarisation_of_plasmon_and_onset": "none, as they are those of the mean ε", "lowest_plasmon_eV": 13.95, "interband_onset_eV": null, "reflectance_percent": {"450 nm": 52, "550 nm": 51, "633 nm": 51, "650 nm": 54}, "permittivity_at_633_nm": {"ε1": -2.9, "ε2": 17}, "dip_in_reflectance": {"wavelength_nm": 600, "reflectance_percent": 49}, "interband_ε2": {"0.5 eV": 39, "0.75 eV": 25, "1 eV": 25, "1.25 eV": 30, "1.5 eV": 29, "2 eV": 17, "3 eV": 9.9, "5 eV": 9.3}, "plasmonic_quality_−ε1/ε2_at_633_nm": 0.17, "colour_CIELAB": {"L*": 77, "a*": -1, "b*": -1, "C*": 2}, "sunlight_absorbed_by_an_opaque_piece_percent": 41, "daylight_through_a_10_nm_film_percent": 26, "width_of_hyperbolic_range_eV": 0.0, "absorption_of_a_small_sphere_in_water_um2_per_um3": {"400 to 700 nm": 18, "700 to 1350 nm": 5.4}, "mean_interband_ε2_from_800_to_2500_nm": 28}, "structure": {"cell": {"a": 6.568, "c": 4.205}, "sites": [["Sc", "4g", 0.171, 0.671, 0], ["Zn", "4h", 0.3695, 0.8695, 0.5], ["Ga", "2b", 0, 0, 0.5]], "relaxed_in": "r²SCAN", "starting_structure": "a calculated one from the Alexandria database"}, "ground_state": {"method": "r²SCAN", "program": "dft", "energy_above_hull_meV_per_atom": 82, "magnetic_order": "none"}, "notes_on_the_results": {"notes": ["The free electrons' plasma energy is 4.05 eV (4.1 across c and 3.9 along c). The mean ε₁ first rises through zero at 1.02 eV, but with an ε₂ of 26 that is too damped to count as a plasmon. The lowest zero that is sharp, or has little loss, is the plasmon at 13.95 eV.", "Up to 8 eV, the mean ε₂ of the transitions between bands has a local peak of 32 at 1.4 eV. It is already over 1 at 0.3 eV, the lowest energy that is looked at, so no onset is given. A clear window, in which it stays under 1 just above the plasmon, is looked for only where the plasmon lies under 5 eV.", "At 633 nm, by axis, ε is −4.1 + 23i across c and −0.43 + 5.7i along c. Depending on the polarisation, it reflects 59% across c and 35% along c, a contrast of 25 points by the unrounded values.", "Between 0.5 and 5 eV, a small sphere of it in water absorbs with its most prominent peak at 1.88 eV, where its cross-section for each volume is 17 μm² per μm³ and ε is −2.2 + 5.7i for the polarisation that absorbs most. By 5 eV that cross-section has risen further, to 54. The sphere's plasmon needs ε₁ near −3.5 and a small ε₂.", "From 1.99 eV to 3.88 eV, ε₁ is negative for one polarisation and positive for another, and that is the widest of several such stretches. But to count as hyperbolic it has to be larger in size than ε₂ in both, and no such range is 0.05 eV wide. Within that stretch it comes nearest at 2.58 eV, where ε is −8.7 + 15i across c and 5.6 + 9.5i along c."]}, "run_times": {"this_property": ["r²SCAN single point with independent-particle optics (10 atoms, 320 k-points, 80-point k-mesh for the optics, 134 bands, k·p interpolation between the k-points): 96 s on 4 vCPUs (Intel Xeon)."]}}